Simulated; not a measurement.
{"formula": "Lu5GaS9", "space_group": "P-1", "property": "point defect", "of": {"defect": "Ga on Lu's site", "site": ["Lu", "2i", 0.0358, 0.1891, 0.4565]}, "method": {"name": "r²SCAN supercell at one k-point, searched from several starting structures in PBEsol, corrected for its size, and set against HSE06's band edges", "program": "VASP 6.6.1, with our DFT code for the band edges and the permittivity, and pydefect 0.10.1 for the correction"}, "notes": ["The remaining notes are on the crystal's structure and ground state.", "The gap in r²SCAN is typically 20 to 30% too narrow, by our tests."], "caution": "Some of these results are doubtful; see the notes after them.", "values": {"host_band_gap_eV": 2.76, "stable_charges": [2, 0, -1, -2], "further_charges_may_be_stable": true, "transition_levels": [{"charges": "+2/0", "above_valence_band_eV": 0.77, "below_conduction_band_eV": 1.99}, {"charges": "0/-1", "above_valence_band_eV": 2.56, "below_conduction_band_eV": 0.19}, {"charges": "-1/-2", "above_valence_band_eV": 2.73, "below_conduction_band_eV": 0.02}], "formation_energy_with_fermi_level_at_valence_band_top_eV": {"+2": -0.55, "0": 0.99, "-1": 3.56, "-2": 6.29}, "formation_energy_with_fermi_level_in_mid_gap_eV": 0.99, "growth_for_these_energies": {"favours_the_defect": "most", "chemical_potentials_from_elements_at_0_K_eV": {"Ga": -2.03, "Lu": -5.81}, "in_equilibrium_with": ["solid Ga₂S₃ from the Materials Project"]}, "opposite_growth": {"chemical_potentials_from_elements_at_0_K_eV": {"Ga": -0.58, "Lu": -4.36}, "in_equilibrium_with": ["solid Lu₂S₃ (structure by analogy)"], "adds_to_formation_energy_eV": 0.01}, "unpaired_electrons": {"+2": 0, "0": 0, "-1": 1, "-2": 0}}, "structure": {"cell": {"a": 7.745, "b": 10.045, "c": 10.147, "alpha": 106.29, "beta": 100.27, "gamma": 101.86}, "sites": [["Lu", "2i", 0.0358, 0.1891, 0.4565], ["Lu", "2i", 0.1375, 0.8537, 0.2227], ["Lu", "2i", 0.2486, 0.4896, 0.0101], ["Lu", "2i", 0.3097, 0.8218, 0.8782], ["Lu", "2i", 0.361, 0.1575, 0.7668], ["Ga", "2i", 0.3772, 0.5978, 0.4747], ["S", "2i", 0.0484, 0.6678, 0.9572], ["S", "2i", 0.0869, 0.9819, 0.8147], ["S", "2i", 0.1396, 0.3217, 0.7359], ["S", "2i", 0.1884, 0.6634, 0.6097], ["S", "2i", 0.2324, 0.0038, 0.4942], ["S", "2i", 0.3258, 0.3508, 0.3996], ["S", "2i", 0.3493, 0.6766, 0.2794], ["S", "2i", 0.418, 0.9923, 0.1545], ["S", "2i", 0.4801, 0.3338, 0.0393]], "relaxed_in": "r²SCAN", "starting_structure": "a measured one from the Crystallography Open Database"}, "ground_state": {"method": "r²SCAN", "program": "our DFT code", "energy_above_hull_meV_per_atom": 0, "magnetic_order": "none"}, "notes_on_the_results": {"notes": ["Charges from +4 to −2 were calculated, in a supercell of 60 atoms whose images lie 11.4 Å apart. There, at one mean-value k-point, away from Γ, VASP relaxed 26 defect structures with PBEsol, and then, with r²SCAN, the best at each charge that the defect held. A relaxation stops, often at its first step in the second functional, once it is predicted to gain under 4 meV more in the first or 8 meV in the second, and that gain is counted. One that runs out of steps may have up to 50 meV left. The size correction (after Kumagai and Oba) uses a static permittivity of 12.2 to 13.5 by axis. Of three sites it is on the one that is lowest at a charge of 0, by 0.02 and 0.25 eV in PBEsol. Its other charges were started only there, and on another site its levels may differ. Of the five sites that Lu has, only three were calculated.", "Aligned by the mean electrostatic potential, HSE06's valence-band top lies 0.39 eV below r²SCAN's, and its conduction-band bottom 0.20 eV above r²SCAN's, whose gap is 2.17 eV with the supercell's settings. Unless it is said below, a deep level stays put while those edges move, so its depth changes by that edge's shift.", "The level (+2/0) takes more than one electron at once (negative U), and there the charge +1 lies 0.20 eV higher with its hole self-trapped (and its self-interaction taken out).", "At a charge of 0, it has 6 S at 2.39 to 2.93 Å, where Lu had 6 S at 2.62 to 2.75 Å, and lies 0.4 Å off the site. At a charge of −1, with one unpaired electron and 48% of the atoms' spin on one Ga, it has 6 S at 2.53 to 2.90 Å, where Lu had 6 S at 2.62 to 2.75 Å. At a charge of +2, it has 4 S at 2.26 to 2.34 Å, where Lu had 6 S at 2.62 to 2.75 Å (of which 3 S are now 3.82 to 4.58 Å away), and lies 2.0 Å off the site, and 2 S atoms have moved 0.7 to 0.8 Å towards the defect's site, and two S have formed a bond of 2.10 Å. At a charge of −2, it has 6 S at 2.71 to 2.93 Å, where Lu had 6 S at 2.62 to 2.75 Å.", "The following capture's numbers are only for information, and aren't settled, since one of its two states is never stable. At a charge of +1 the defect can capture an electron from the conduction-band bottom, which frees 2.19 eV. The atoms then move, by 5.9 amu^½ Å in mass-weighted distance, and give 0.53 eV to phonons, so the emission peaks at 1.66 eV. Of that relaxation, 0.18 eV is the correction for the cell's size, mostly for the ions' polarisation beyond it. The motion and its forces are only those within the cell. By the forces that set off that motion, the phonons' mean energy is 34 meV, and so the Huang–Rhys factor is 16. That makes the band 0.32 eV wide at half its height in the cold, and 0.42 eV at 300 K. The two states' parabolas cross 1.3 eV up, which is the classical barrier to capture without light. Any error in HSE06's gap passes into these energies. This capture is at the level (+1/0), 0.57 eV above the valence-band top and 2.19 eV below the conduction-band bottom. That isn't among the levels above, since the state at a charge of +1 misses being stable by 0.20 eV where it comes nearest. In that state the hole traps itself. 78% of its orbital is on one S. The S's 2 bonds to Ga, of 2.28 Å, lengthen by 0.07 Å. Farther out, one Ga at 2.93 Å moves most, by 0.43 Å outwards.", "That near the conduction-band bottom, and at so high a charge, (−1/−2) may not lie in the gap at all, given the error of the correction for the cell's size.", "A separate search, for the crystal's doping limits, found this defect lower, with a formation energy at the valence-band top of 5.92 eV at a charge of −2, though perhaps on another site. So a stable charge or a level may be missing or wrong here.", "With the Fermi level at the valence-band top, the formation energy is 0.52 eV at a charge of +4 and 0.42 eV at +1. By these runs those charges are never stable, and in a larger cell the defect may not keep +4.", "With the Fermi level less than 0.27 eV above the valence-band top its energy is below zero, so it would form until it had pushed the Fermi level back.", "The level (0/−1) lies inside r²SCAN's own conduction band, and would leave the gap if it moved with that edge to HSE06's. The level (−1/−2) lies inside r²SCAN's own conduction band, and would leave the gap if it moved with that edge to HSE06's. The charge −1 is stable by only 0.08 eV, which is within this method's error, so it may not be stable at all. At a charge of +2 it has moved so far that it is really an interstitial beside a vacancy. An electron that might trap itself beside it wasn't sought. This Ga has no valence electron left to give once the defect's charge is 0, so at +2 the further holes are on the host's atoms. Only the nearest neighbours are listed, so longer bonds may be left out. HSE06 often makes so wide a gap too narrow, by a few tenths of an eV or, in the widest, by over 2 eV, so levels may lie further from one edge or both than is given, and one just inside the true gap may be missed. The edges' error also passes into the formation energies of charged states, and of those with a shallow or localised carrier."], "on_the_method": {"known_error": "This sort of defect wasn't checked systematically, but donors' levels deeper than 0.1 eV were 0.4 eV from measured ones on average, and anion vacancies' 0.6 eV; formation energies were 0.5 eV off for Schottky and Frenkel pairs, nearly all in halides, and a like calculation of neutral oxygen vacancies was 0.8 eV off."}}, "run_times": {"this_property": ["Our DFT code, r²SCAN single point (30 atoms, 12 k-points): 46 s on 4 vCPUs (Intel Xeon).", "Our DFT code, HSE06 single point (30 atoms, 12 k-points): 3.4 min on 32 vCPUs (Intel Xeon).", "Our DFT code, r²SCAN single point with band energies (30 atoms, 36 k-points, bands at 4 k-points): 12 s on 16 vCPUs (AMD EPYC).", "Our DFT code, r²SCAN DFPT Γ-point phonons, permittivity and Born charges with their ground state (30 atoms, 36 k-points, further k-points of its own for the field's response): 5.4 min on 16 vCPUs (AMD EPYC).", "pydefect, finite-size charge corrections, 32 runs: 2 to 7 s each on 4 vCPUs, summing to 83 s.", "Its runs, timed or not, include those on the perfect crystal, and any on an element, but not those behind its hull of competing phases."]}}